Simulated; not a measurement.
{"material": "amorphous As₇Se₆₅Te₂₈", "family": "infrared chalcogenide glasses", "design": {"base": "Se", "second": "As", "second_percent": 7, "third": "Te", "third_percent": 28, "fourth": null, "fourth_percent": 0}, "nominal_atomic_percent": {"As": 7.0, "Se": 65.0, "Te": 28.0}, "method": "One cell of this glass, which learned potentials quenched from the melt and DFT then relaxed. One cell's values scatter about the glass's. The melts were cooled under a load, which was chosen to bring six trial glasses near their measured densities. So fast a quench leaves more disorder than a real glass has, and the composition may really crystallise or unmix. VASP then calculated the cells in r²SCAN+rVV10 at one k-point, without spin. A cell counts as relaxed if no force is over 0.15 eV/Å. A learned potential proposes how the ions follow a strain or a field, and directions in which it slides are pinned. That can leave one cell's modulus a fifth too high. The moduli are Voigt's averages, an upper bound. Neighbours are counted within 0.4 Å of the sum of their covalent radii but not across four-membered rings, and their means are over the atoms. The mean bond length averages each kind of bond's median. The formation energy is from the elements' crystals and molecules, whose runs had their own cutoff and k-meshes, with no correction. The electrons' responses are plain r²SCAN's. The spectrum is of independent electrons on a finer mesh, with the empty bands raised by HSE06's shift. Tauc's line is fitted where α is 100,000 to 400,000 per cm. The index is at 1550 nm, from that spectrum alone. The index leaves out the defects' absorption, below the Tauc gap or under 0.25 eV in r²SCAN. A nearly gapless cell's index can be a fifth from the others'.", "check_against_measurements": {"summary": "Against measurements on chalcogenide films and glasses, this method's mean error, and its root-mean-square error in a change, were: density 3% low and 4% (32 cases, and 1 with no value); Young's modulus 14% low and 20% (32 cases); index 7% high and 11% (18 cases); dielectric constant κ 4% high and 24% (8 cases, and 2 with no value); Tauc gap 22% low and 29% (27 cases). Over amorphous materials of all sorts, they were 1% high and 2% for 50 bond lengths, and 1% high and 13% for 53 coordination numbers. Between like materials the Tauc gap did no better than predicting no change. There were too few cases to judge dielectric constant κ. No formation energy or thermal conductivity was compared.", "properties": {"density": {"bar": "met", "least_change_taken_as_resolved": "10%"}, "Young's modulus": {"bar": "missed, with an error in a change of 20%, against a bar of 13% and 44% for predicting no change", "least_change_taken_as_resolved": "22%"}, "refractive index": {"bar": "missed, with an error in a change of 11%, against a bar of 3.5% and 22% for predicting no change", "least_change_taken_as_resolved": "13%"}, "mean bond length": {"bar": "missed, with an error in a change of 2.7% among films, against a bar of 2% and 22% for predicting no change", "least_change_taken_as_resolved": "4%"}, "mean coordination number": {"bar": "missed, with an error in a change of 13% (15% among films), against a bar of 10% and 69% for predicting no change", "least_change_taken_as_resolved": "17%"}}, "failed": {"Tauc gap, between like materials": "an error in a change of 29%, against a bar of 9% and 24% for predicting no change"}}, "atoms_in_the_cell": {"As": 6, "Se": 64, "Te": 28}, "density_g_per_cm3": 4.786, "youngs_modulus_gpa": 14.801, "mean_coordination": 2.122, "mean_bond_length_angstrom": 2.521, "formation_energy_ev_per_atom": 0.089, "bulk_modulus_gpa": 12.222, "shear_modulus_gpa": 5.701, "failures": [], "structure_from_the_learned_potential": {"cubic_cell_side_angstrom": 14.575, "positions_angstrom": {"As": [[4.992, 14.355, 12.74], [7.438, 4.816, 7.845], [13.83, 3.228, 4.398], [9.691, 5.497, 1.614], [13.846, 12.413, 12.297], [5.018, 7.559, 11.892]], "Se": [[12.995, 13.156, 6.701], [8.935, 13.194, 8.927], [8.343, 5.368, 11.248], [7.919, 8.161, 7.609], [13.633, 5.134, 1.557], [0.776, 6.763, 7.48], [1.446, 6.475, 4.001], [8.016, 0.792, 4.503], [1.225, 1.332, 12.051], [4.939, 12.763, 14.504], [7.041, 2.442, 8.137], [8.396, 10.312, 8.778], [6.136, 5.08, 5.821], [9.653, 8.248, 6.115], [1.618, 2.946, 1.545], [2.639, 7.684, 12.159], [11.7, 7.43, 7.178], [2.671, 9.339, 5.682], [4.574, 5.063, 14.16], [5.218, 2.268, 2.552], [4.977, 5.105, 11.844], [7.985, 4.025, 0.715], [12.104, 4.99, 4.343], [12.208, 13.68, 0.777], [6.578, 13.213, 11.275], [12.599, 2.84, 14.41], [10.943, 10.525, 0.784], [9.47, 4.265, 6.698], [0.877, 3.882, 6.072], [11.585, 11.592, 12.135], [3.399, 13.914, 9.475], [9.339, 3.588, 12.452], [4.881, 8.321, 9.618], [6.762, 3.985, 2.803], [8.372, 7.38, 2.382], [4.893, 7.845, 3.178], [14.552, 7.199, 2.322], [4.612, 6.754, 6.441], [5.277, 10.516, 10.49], [6.93, 10.164, 4.377], [12.755, 7.104, 5.132], [10.134, 6.182, 9.976], [12.811, 3.437, 8.482], [4.287, 10.753, 6.785], [0.769, 12.501, 3.934], [9.629, 12.874, 6.713], [1.17, 4.769, 10.688], [2.166, 10.377, 1.283], [6.728, 1.127, 13.823], [1.508, 1.632, 6.556], [5.099, 8.842, 1.099], [4.92, 14.525, 6.015], [1.616, 2.554, 10.045], [10.217, 6.476, 14.06], [13.94, 6.771, 12.794], [12.648, 1.745, 5.877], [0.238, 10.231, 12.559], [9.868, 1.618, 3.234], [14.358, 12.358, 9.923], [2.818, 1.015, 0.877], [13.451, 1.047, 11.751], [5.199, 11.759, 4.925], [0.943, 14.303, 0.074], [10.782, 8.25, 11.011]], "Te": [[6.547, 14.501, 2.651], [7.981, 11.472, 2.475], [4.009, 2.212, 6.458], [10.383, 2.86, 8.674], [14.199, 10.563, 0.796], [0.9, 12.64, 6.468], [13.732, 1.242, 1.358], [2.966, 5.745, 8.308], [0.443, 4.729, 13.977], [10.739, 10.944, 3.341], [7.944, 1.572, 11.596], [2.608, 6.743, 14.567], [9.909, 14.464, 0.041], [13.354, 0.126, 9.368], [3.597, 5.57, 2.911], [4.743, 2.642, 9.29], [13.126, 5.165, 10.582], [0.816, 9.331, 7.405], [2.721, 11.424, 13.521], [5.857, 13.658, 8.708], [12.068, 8.244, 0.159], [13.829, 10.416, 3.693], [11.735, 0.14, 4.103], [2.84, 11.526, 10.315], [7.399, 8.021, 0.112], [11.401, 11.056, 6.85], [10.316, 13.819, 11.89], [8.587, 9.517, 11.165]]}}, "structure_relaxed_by_dft": {"cubic_cell_side_angstrom": 14.658, "positions_angstrom": {"As": [[5.147, 14.43, 12.567], [7.301, 4.904, 8.139], [14.107, 3.432, 4.443], [9.635, 5.533, 1.709], [14.046, 12.334, 12.245], [4.925, 7.599, 12.036]], "Se": [[12.825, 13.35, 6.729], [9.002, 13.874, 8.445], [8.482, 5.347, 11.26], [7.925, 8.502, 7.801], [13.669, 5.128, 1.497], [0.827, 6.909, 7.799], [1.367, 6.406, 4.076], [7.825, 0.976, 4.87], [1.317, 1.265, 12.099], [5.048, 12.884, 14.375], [6.962, 2.509, 8.263], [8.52, 10.412, 9.136], [6.229, 5.344, 5.994], [9.634, 8.503, 6.252], [1.679, 2.95, 1.519], [2.56, 7.651, 12.431], [11.735, 7.625, 7.201], [2.493, 9.498, 5.511], [4.752, 5.066, 14.277], [5.205, 2.32, 2.626], [4.896, 5.137, 11.958], [7.889, 4.134, 0.745], [12.14, 4.898, 4.668], [12.574, 13.542, 0.74], [6.812, 13.237, 11.2], [12.659, 2.722, 0.015], [11.035, 10.478, 0.664], [9.432, 4.627, 7.08], [0.882, 3.892, 6.362], [11.767, 11.531, 12.076], [3.485, 13.715, 9.174], [9.501, 3.655, 12.632], [4.689, 8.305, 9.745], [6.676, 4.133, 2.828], [8.462, 7.545, 2.464], [4.88, 7.843, 3.263], [0.003, 7.171, 2.307], [4.605, 6.919, 6.566], [5.333, 10.544, 10.294], [6.88, 10.225, 4.172], [12.709, 7.152, 5.149], [10.23, 6.292, 10.055], [12.801, 3.466, 8.314], [4.266, 10.752, 6.612], [0.497, 12.678, 3.858], [9.475, 12.827, 6.4], [1.069, 4.616, 10.697], [2.302, 10.513, 1.273], [6.827, 1.03, 13.819], [1.717, 1.675, 6.376], [4.986, 8.762, 1.123], [4.917, 14.623, 6.09], [1.628, 2.423, 10.019], [10.204, 6.479, 14.217], [13.908, 6.565, 12.697], [13.004, 1.616, 5.608], [0.395, 10.188, 12.506], [9.554, 2.251, 3.851], [14.496, 12.362, 9.859], [2.935, 1.107, 0.774], [13.613, 0.941, 11.814], [5.179, 11.826, 4.813], [1.04, 14.401, 0.052], [10.931, 8.225, 11.313]], "Te": [[6.679, 0.111, 2.781], [8.072, 11.695, 2.464], [4.221, 2.283, 6.597], [10.428, 2.677, 8.499], [14.425, 10.481, 0.76], [0.608, 12.778, 6.384], [13.932, 1.132, 1.436], [3.039, 5.742, 8.424], [0.387, 4.618, 14.016], [10.776, 11.011, 3.199], [8.33, 1.553, 11.779], [2.621, 6.565, 0.11], [10.208, 14.213, 0.192], [13.46, 0.087, 9.423], [3.594, 5.56, 3.109], [4.642, 2.636, 9.456], [13.108, 4.803, 10.677], [0.907, 9.448, 7.47], [2.774, 11.552, 13.531], [6.204, 13.69, 8.679], [12.062, 8.163, 0.314], [13.958, 10.417, 3.59], [11.527, 0.675, 3.759], [2.922, 11.593, 10.393], [7.362, 8.063, 0.245], [11.361, 11.169, 6.854], [10.515, 13.768, 12.089], [8.716, 9.455, 11.463]]}}, "run_times": ["melt and quench on a learned NEP in LAMMPS, and an anneal on PET-MAD-S 1.6, 6 runs (98 to 102 atoms): 1,191 to 1,711 s each on 4 vCPUs (AMD EPYC).", "r²SCAN+rVV10 relaxation in VASP, 6 runs (98 to 102 atoms): 866 to 2,224 s each on 16 vCPUs (AMD EPYC, Intel Xeon).", "r²SCAN response to a field in VASP, with no result, 3 runs: 116 to 136 s each on 16 vCPUs (AMD EPYC).", "r²SCAN+rVV10 elastic constants in VASP, 6 runs (98 to 102 atoms): 891 to 1,482 s each on 16 vCPUs (AMD EPYC, Intel Xeon).", "HSE06 levels in VASP, 4 runs (98 to 102 atoms): 212 to 336 s each on 16 vCPUs (AMD EPYC, Intel Xeon).", "r²SCAN optical spectrum in VASP, 4 runs (98 to 102 atoms): 671 to 856 s each on 16 vCPUs (AMD EPYC, Intel Xeon).", "r²SCAN response to a field in VASP (102 atoms): 3,806 s on 16 vCPUs (AMD EPYC).", "r²SCAN+rVV10 force constants in VASP (102 atoms): 729 s on 16 vCPUs (AMD EPYC)."]}